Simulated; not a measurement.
{"material": "Rh on O-terminated diamond(001)", "family": "contacts to diamond", "design": {"semiconductor": "diamond", "face": "(001)", "contact": "Rh", "termination": "O"}, "name": "Rh on O-terminated diamond(001)", "semiconductor": "diamond", "semiconductor_face": "(001)", "contact": "Rh", "contact_structure": "fcc", "contact_space_group": "Fm-3m", "spin": "none, so any magnetic order is left out", "terminating_element": "O", "segregated_element": null, "method": "Periodic cells of alternating semiconductor and contact, each with two interfaces and its own orientation of the contact, which takes the strain. The learned potential PET-MAD chose each cell's endings and arrangement. Our DFT code then relaxed all but the semiconductor's middle in r²SCAN (PAW, 480 eV). A barrier joins r²SCAN's Fermi level to the bulk's HSE06 band edges through the electrostatic potential in that middle, with spin–orbit coupling in the valence edge. It and the interface energy are means of the cell's two interfaces. The interface energy is against the bulk semiconductor and the strained contact, whose strain energy is the learned potential's, at the chemical potentials given, which are in the middle of any range that is left free, and against the pure element for any added atoms. That with no reservoir has each cell at the potentials that favour it least, of those that the two crystals allow. A relaxation has settled once its forces are under 0.12 eV/Å and the next step promises under 0.03 eV, or once they are under 0.35 eV/Å and two steps have gained under 0.03 eV.", "check_against_measurements": {"summary": "This method failed its comparison with measurements on such contacts. Against published hole barriers of 38 contacts on bare or terminated diamond, it was 0.62 eV off (root mean square), and 0.31 eV too high on average. The difference between two contacts or terminations was 0.66 eV off, which ties with the 0.67 eV of predicting none. Compounds and interface energies are unchecked. That comparison came before terminated faces were made to keep their order, and a rerun of most of those cases was no better. The calculated gap is 5.30 eV, against a measured 5.47 (as quoted by Baumann and Nemanich, Journal of Applied Physics 83, 2072, 1998). So these values are this method's, and aren't known to be a real contact's.", "properties": {}}, "notes": ["every interface is clean and at 0 K; the search lets the outer 3 to 4 Å of each crystal mix, which for a reactive metal can take up most or all of the contact, as that may be only 11 Å thick", "the search is short and can miss the lowest arrangement, and the barriers have no image lowering or band bending", "the k-mesh is shifted to leave out the zone's centre, so states at a band's very edge aren't sampled; a negative barrier means that the Fermi level lies in the band, and its size is rough", "VASP supplied the band edges' small steps from the k-mesh to the true extrema, and the spin–orbit shift", "each face has one terminating atom for each of its outer atoms, and the search favoured arrangements that keep that layer on it under the contact"], "electron_barrier_eV": 1.91, "hole_barrier_eV": 3.39, "hse06_band_gap_eV": 5.3, "interface_energy_J_per_m2": 0.99, "interface_energy_with_no_reservoir_J_per_m2": 0.99, "values_are": "means over the cells", "cells_without_a_result": 0, "barrier_standard_error_eV": 0.41, "barrier_standard_error_is": "from these cells' scatter", "chemical_potentials_against_the_elements_eV": {"C": 0.0, "Rh": 0.0}, "cells": [{"contact_face": "(100)", "contact_strains_percent": [4.8, 4.8], "area_angstrom2": 31.7, "formula": "C90O10Rh32", "electron_barrier_eV": 1.57, "hole_barrier_eV": 3.73, "interface_energy_J_per_m2": 1.63, "k_mesh": [6, 6, 1], "largest_force_eV_per_angstrom": 0.114, "relaxation_settled": true, "thickest_mixed_layer_angstrom": 0.0, "contact_atoms": 32, "contact_atoms_over_3.6_angstrom_from_the_semiconductors": 32, "structure_from_the_learned_potential": {"lattice_angstrom": [[2.518, 5.035, 0.0], [-5.035, 2.518, 0.0], [0.699, -1.943, 34.343]], "species": ["Rh", "Rh", "Rh", "Rh", "Rh", "Rh", "Rh", "Rh", "O", "O", "O", "O", "O", "C", "C", "C", "C", "C", "C", "C", "C", "C", "C", "C", "C", "C", "C", "C", "C", "C", "C", "C", "C", "C", "C", "C", "C", "C", "C", "C", "C", "C", "C", "C", "C", "C", "C", "C", "C", "C", "C", "C", "C", "C", "C", "C", "C", "C", "C", "C", "C", "C", "C", "C", "C", "C", "C", "C", "C", "C", "C", "C", "C", "C", "C", "C", "C", "C", "C", "C", "C", "C", "C", "C", "C", "C", "C", "C", "C", "C", "C", "C", "C", "C", "C", "C", "C", "C", "C", "C", "C", "C", "C", "O", "O", "O", "O", "O", "Rh", "Rh", "Rh", "Rh", "Rh", "Rh", "Rh", "Rh", "Rh", "Rh", "Rh", "Rh", "Rh", "Rh", "Rh", "Rh", "Rh", "Rh", "Rh", "Rh", "Rh", "Rh", "Rh", "Rh"], "cartesian_positions_angstrom": [[0.594, 4.427, -13.068], [-3.159, 3.186, -13.062], [-0.686, 1.914, -13.064], [-1.879, 5.699, -13.06], [-3.801, 5.066, -11.382], [-2.542, 7.584, -11.382], [-0.022, 6.322, -11.332], [-1.28, 3.805, -11.332], [-1.265, 6.298, -8.789], [-1.269, 3.782, -8.798], [1.259, 3.774, -8.802], [-1.266, 1.261, -8.798], [-3.781, 3.775, -8.796], [-1.261, 2.513, -7.976], [-1.254, 5.043, -7.972], [-3.773, 2.518, -7.97], [1.259, 5.034, -7.975], [-3.775, 5.033, -7.974], [-2.515, 2.515, -7.116], [-0.002, 2.518, -7.118], [0.001, 5.04, -7.114], [0.002, 0.003, -7.116], [-2.514, 5.04, -7.112], [-2.522, 1.259, -6.221], [-0.002, 1.261, -6.227], [-0.001, 3.774, -6.222], [-2.516, 6.3, -6.223], [-2.518, 3.778, -6.22], [-1.259, 3.773, -5.335], [-1.258, 1.255, -5.337], [-3.78, 3.782, -5.337], [-1.262, 6.3, -5.331], [1.258, 3.779, -5.336], [1.258, 2.522, -4.452], [-1.255, 5.034, -4.452], [-1.264, 2.512, -4.452], [1.261, 5.035, -4.45], [-3.777, 2.528, -4.448], [0.0, 5.036, -3.561], [-2.518, 2.518, -3.561], [-2.518, 5.036, -3.561], [0.0, 0.0, -3.561], [0.0, 2.518, -3.561], [0.0, 6.294, -2.67], [-2.518, 3.777, -2.67], [-2.518, 6.294, -2.67], [0.0, 1.259, -2.67], [0.0, 3.777, -2.67], [1.259, 3.777, -1.78], [-1.259, 1.259, -1.78], [-1.259, 3.777, -1.78], [-1.259, 6.294, -1.78], [-3.777, 3.777, -1.78], [1.259, 5.036, -0.89], [-1.259, 2.518, -0.89], [-1.259, 5.036, -0.89], [-3.777, 2.518, -0.89], [1.259, 2.518, -0.89], [-2.518, 5.036, 0.0], [0.0, 0.0, 0.0], [0.0, 2.518, 0.0], [0.0, 5.036, 0.0], [-2.518, 2.518, 0.0], [-2.518, 6.294, 0.89], [0.0, 1.259, 0.89], [0.0, 3.777, 0.89], [-2.518, 1.259, 0.89], [-2.518, 3.777, 0.89], [-1.259, 3.777, 1.78], [-1.259, 6.294, 1.78], [-3.777, 3.777, 1.78], [1.259, 3.777, 1.78], [-1.259, 1.259, 1.78], [-1.259, 5.036, 2.67], [-3.777, 2.518, 2.67], [1.259, 2.518, 2.67], [1.259, 5.036, 2.67], [-1.259, 2.518, 2.67], [0.0, 2.518, 3.561], [0.0, 5.036, 3.561], [-2.518, 2.518, 3.561], [-2.518, 5.036, 3.561], [0.0, 0.0, 3.561], [0.001, 3.776, 4.453], [-2.516, 3.773, 4.454], [-0.002, 1.257, 4.456], [-2.517, 1.261, 4.452], [-2.518, 6.298, 4.456], [-1.257, 6.295, 5.342], [-1.258, 3.775, 5.342], [-3.776, 3.774, 5.341], [1.259, 3.777, 5.341], [-1.262, 1.255, 5.344], [-1.26, 5.036, 6.237], [-3.774, 2.517, 6.234], [-1.257, 2.516, 6.238], [-3.774, 5.037, 6.231], [1.257, 5.033, 6.232], [2.518, 5.037, 7.087], [0.004, 2.513, 7.093], [0.004, 5.02, 7.099], [-2.518, 5.04, 7.093], [-2.519, 2.53, 7.104], [0.004, 1.255, 7.916], [-2.508, 6.299, 7.914], [0.015, 3.765, 7.929], [-2.506, 3.786, 7.927], [0.0, 6.287, 7.926], [0.042, 6.266, 10.415], [-1.216, 3.749, 10.418], [-3.734, 5.008, 10.473], [-2.476, 7.525, 10.472], [-3.069, 3.124, 12.15], [0.634, 4.376, 12.151], [-1.836, 5.647, 12.154], [-0.602, 1.851, 12.152], [0.044, 6.268, 13.985], [-2.477, 7.528, 13.962], [-1.215, 3.749, 13.984], [-3.736, 5.01, 13.96], [0.678, 4.376, 15.812], [-1.852, 5.643, 15.807], [-0.579, 1.858, 15.812], [-3.109, 3.125, 15.807], [-3.727, 5.006, 17.624], [-1.219, 3.755, 17.616], [-2.469, 7.524, 17.624], [0.038, 6.272, 17.616], [-3.1, 3.121, 19.466], [-0.588, 1.865, 19.446], [-1.841, 5.639, 19.467], [0.672, 4.383, 19.447]]}, "structure_relaxed_in_r2scan": {"lattice_angstrom": [[2.518, 5.035, 0.0], [-5.035, 2.518, 0.0], [0.888, -1.789, 34.722]], "species": ["Rh", "Rh", "Rh", "Rh", "Rh", "Rh", "Rh", "Rh", "O", "O", "O", "O", "O", "C", "C", "C", "C", "C", "C", "C", "C", "C", "C", "C", "C", "C", "C", "C", "C", "C", "C", "C", "C", "C", "C", "C", "C", "C", "C", "C", "C", "C", "C", "C", "C", "C", "C", "C", "C", "C", "C", "C", "C", "C", "C", "C", "C", "C", "C", "C", "C", "C", "C", "C", "C", "C", "C", "C", "C", "C", "C", "C", "C", "C", "C", "C", "C", "C", "C", "C", "C", "C", "C", "C", "C", "C", "C", "C", "C", "C", "C", "C", "C", "C", "C", "C", "C", "C", "C", "C", "C", "C", "C", "O", "O", "O", "O", "O", "Rh", "Rh", "Rh", "Rh", "Rh", "Rh", "Rh", "Rh", "Rh", "Rh", "Rh", "Rh", "Rh", "Rh", "Rh", "Rh", "Rh", "Rh", "Rh", "Rh", "Rh", "Rh", "Rh", "Rh"], "cartesian_positions_angstrom": [[0.426, 4.302, -13.653], [-3.017, 3.154, -13.18], [-0.75, 1.988, -13.443], [-1.892, 5.452, -13.421], [-3.872, 5.099, -11.792], [-2.641, 7.479, -12.022], [-0.002, 6.114, -11.784], [-1.116, 3.777, -11.464], [-1.258, 6.297, -8.8], [-1.259, 3.778, -8.819], [1.259, 3.776, -8.799], [-1.257, 1.257, -8.803], [-3.778, 3.78, -8.802], [-1.257, 2.504, -7.998], [-1.26, 5.049, -7.997], [-3.777, 2.523, -7.992], [1.258, 5.032, -7.991], [-3.774, 5.035, -7.991], [-2.516, 2.518, -7.125], [0.001, 2.517, -7.122], [-0.003, 5.035, -7.124], [0.001, 0.002, -7.12], [-2.515, 5.034, -7.122], [-2.517, 1.26, -6.232], [-0.001, 1.259, -6.228], [-0.001, 3.777, -6.231], [-2.517, 6.294, -6.23], [-2.516, 3.775, -6.231], [-1.259, 3.778, -5.34], [-1.26, 1.259, -5.34], [-3.776, 3.778, -5.341], [-1.258, 6.296, -5.341], [1.259, 3.777, -5.342], [1.26, 2.519, -4.45], [-1.259, 5.037, -4.45], [-1.259, 2.517, -4.45], [1.258, 5.035, -4.45], [-3.776, 2.519, -4.45], [0.0, 5.036, -3.561], [-2.518, 2.518, -3.561], [-2.518, 5.036, -3.561], [0.0, 0.0, -3.561], [0.0, 2.518, -3.561], [0.0, 6.294, -2.67], [-2.518, 3.777, -2.67], [-2.518, 6.294, -2.67], [0.0, 1.259, -2.67], [0.0, 3.777, -2.67], [1.259, 3.777, -1.78], [-1.259, 1.259, -1.78], [-1.259, 3.777, -1.78], [-1.259, 6.294, -1.78], [-3.777, 3.777, -1.78], [1.259, 5.036, -0.89], [-1.259, 2.518, -0.89], [-1.259, 5.036, -0.89], [-3.777, 2.518, -0.89], [1.259, 2.518, -0.89], [-2.518, 5.036, 0.0], [0.0, 0.0, 0.0], [0.0, 2.518, 0.0], [0.0, 5.036, 0.0], [-2.518, 2.518, 0.0], [-2.518, 6.294, 0.89], [0.0, 1.259, 0.89], [0.0, 3.777, 0.89], [-2.518, 1.259, 0.89], [-2.518, 3.777, 0.89], [-1.259, 3.777, 1.78], [-1.259, 6.294, 1.78], [-3.777, 3.777, 1.78], [1.259, 3.777, 1.78], [-1.259, 1.259, 1.78], [-1.259, 5.036, 2.67], [-3.777, 2.518, 2.67], [1.259, 2.518, 2.67], [1.259, 5.036, 2.67], [-1.259, 2.518, 2.67], [0.0, 2.518, 3.561], [0.0, 5.036, 3.561], [-2.518, 2.518, 3.561], [-2.518, 5.036, 3.561], [0.0, 0.0, 3.561], [0.0, 3.776, 4.447], [-2.518, 3.776, 4.448], [-0.0, 1.258, 4.45], [-2.517, 1.258, 4.45], [-2.517, 6.295, 4.449], [-1.258, 6.295, 5.34], [-1.259, 3.777, 5.337], [-3.777, 3.776, 5.338], [1.259, 3.776, 5.338], [-1.261, 1.258, 5.34], [-1.258, 5.035, 6.231], [-3.774, 2.519, 6.232], [-1.261, 2.516, 6.229], [-3.778, 5.034, 6.227], [1.259, 5.036, 6.233], [2.519, 5.038, 7.1], [-0.002, 2.513, 7.096], [-0.0, 5.021, 7.106], [-2.518, 5.037, 7.097], [-2.516, 2.531, 7.102], [-0.002, 1.258, 7.909], [-2.517, 6.294, 7.906], [-0.004, 3.773, 7.91], [-2.515, 3.773, 7.909], [0.001, 6.293, 7.931], [-0.196, 6.246, 10.512], [-1.321, 3.896, 10.84], [-3.725, 5.052, 11.087], [-2.488, 7.441, 10.852], [-3.09, 2.988, 12.501], [0.565, 4.567, 12.473], [-1.742, 5.716, 12.693], [-0.828, 1.825, 12.245], [0.171, 6.344, 14.48], [-2.566, 7.707, 14.257], [-1.194, 3.63, 14.266], [-3.911, 4.994, 13.961], [0.755, 4.241, 16.017], [-1.966, 5.637, 15.797], [-0.422, 1.943, 16.237], [-3.144, 3.333, 16.004], [-3.512, 5.101, 17.987], [-1.19, 3.977, 17.76], [-2.329, 7.41, 17.772], [-0.01, 6.279, 17.529], [-2.906, 3.029, 19.519], [-0.613, 1.876, 19.305], [-1.557, 5.75, 19.806], [0.756, 4.599, 19.513]]}}, {"contact_face": "(110)", "contact_strains_percent": [-0.6, -6.3], "area_angstrom2": 38.0, "formula": "C120O12Rh36", "electron_barrier_eV": 2.72, "hole_barrier_eV": 2.57, "interface_energy_J_per_m2": 0.31, "k_mesh": [6, 4, 1], "largest_force_eV_per_angstrom": 0.284, "relaxation_settled": true, "thickest_mixed_layer_angstrom": 0.0, "contact_atoms": 36, "contact_atoms_over_3.6_angstrom_from_the_semiconductors": 28, "structure_from_the_learned_potential": {"lattice_angstrom": [[5.035, 0.0, 0.0], [0.0, 7.553, 0.0], [1.255, -1.291, 33.767]], "species": ["Rh", "Rh", "Rh", "Rh", "Rh", "Rh", "Rh", "Rh", "Rh", "Rh", "Rh", "Rh", "O", "O", "O", "O", "O", "O", "C", "C", "C", "C", "C", "C", "C", "C", "C", "C", "C", "C", "C", "C", "C", "C", "C", "C", "C", "C", "C", "C", "C", "C", "C", "C", "C", "C", "C", "C", "C", "C", "C", "C", "C", "C", "C", "C", "C", "C", "C", "C", "C", "C", "C", "C", "C", "C", "C", "C", "C", "C", "C", "C", "C", "C", "C", "C", "C", "C", "C", "C", "C", "C", "C", "C", "C", "C", "C", "C", "C", "C", "C", "C", "C", "C", "C", "C", "C", "C", "C", "C", "C", "C", "C", "C", "C", "C", "C", "C", "C", "C", "C", "C", "C", "C", "C", "C", "C", "C", "C", "C", "C", "C", "C", "C", "C", "C", "C", "C", "C", "C", "C", "C", "C", "C", "C", "C", "C", "C", "O", "O", "O", "O", "O", "O", "Rh", "Rh", "Rh", "Rh", "Rh", "Rh", "Rh", "Rh", "Rh", "Rh", "Rh", "Rh", "Rh", "Rh", "Rh", "Rh", "Rh", "Rh", "Rh", "Rh", "Rh", "Rh", "Rh", "Rh"], "cartesian_positions_angstrom": [[5.036, 6.826, -14.576], [2.52, 3.048, -14.561], [5.038, 3.049, -14.526], [2.519, 6.816, -14.524], [1.26, 4.935, -13.215], [3.779, 4.935, -13.214], [3.768, 1.14, -13.205], [1.273, 1.138, -13.204], [5.041, 6.889, -11.977], [2.523, 3.05, -11.942], [0.006, 3.03, -11.884], [2.526, 6.692, -11.648], [1.265, 6.238, -10.153], [3.778, 6.236, -10.152], [2.525, 3.813, -9.699], [2.517, 1.244, -9.691], [0.009, 3.838, -9.679], [0.002, 1.208, -9.676], [1.689, 6.298, -8.868], [3.355, 6.298, -8.866], [3.768, 1.256, -8.859], [1.263, 1.247, -8.855], [1.273, 3.795, -8.859], [3.769, 3.789, -8.862], [1.297, 7.55, -8.011], [1.262, 2.521, -8.014], [1.298, 5.048, -8.008], [3.738, 7.557, -8.016], [3.774, 2.521, -8.006], [3.739, 5.043, -8.011], [-0.002, 7.525, -7.154], [-0.001, 5.072, -7.151], [0.004, 2.52, -7.12], [2.514, 2.521, -7.109], [2.52, 0.032, -7.083], [2.52, 5.009, -7.078], [5.037, 6.301, -6.237], [-0.0, 1.25, -6.241], [-0.001, 3.79, -6.244], [2.515, 6.301, -6.218], [2.519, 1.267, -6.209], [2.518, 3.771, -6.207], [3.782, 1.261, -5.336], [1.259, 6.294, -5.337], [3.775, 6.296, -5.344], [1.255, 1.262, -5.338], [3.783, 3.782, -5.335], [1.252, 3.777, -5.338], [1.257, 7.555, -4.449], [3.782, 2.52, -4.449], [3.779, -0.001, -4.45], [1.254, 2.52, -4.449], [3.781, 5.043, -4.448], [1.254, 5.036, -4.447], [2.518, 0.0, -3.561], [2.518, 2.518, -3.561], [2.518, 5.036, -3.561], [0.0, 0.0, -3.561], [0.0, 2.518, -3.561], [0.0, 5.036, -3.561], [2.518, 1.259, -2.67], [2.518, 3.777, -2.67], [2.518, 6.294, -2.67], [0.0, 1.259, -2.67], [0.0, 3.777, -2.67], [5.036, 6.294, -2.67], [3.777, 6.294, -1.78], [3.777, 1.259, -1.78], [3.777, 3.777, -1.78], [1.259, 6.294, -1.78], [1.259, 1.259, -1.78], [1.259, 3.777, -1.78], [3.777, 7.553, -0.89], [3.777, 2.518, -0.89], [3.777, 5.036, -0.89], [1.259, 7.553, -0.89], [1.259, 2.518, -0.89], [1.259, 5.036, -0.89], [0.0, 5.036, 0.0], [0.0, 0.0, 0.0], [0.0, 2.518, 0.0], [2.518, 5.036, 0.0], [2.518, 0.0, 0.0], [2.518, 2.518, 0.0], [0.0, 6.294, 0.89], [0.0, 1.259, 0.89], [0.0, 3.777, 0.89], [2.518, 6.294, 0.89], [2.518, 1.259, 0.89], [2.518, 3.777, 0.89], [1.259, 3.777, 1.78], [1.259, 6.294, 1.78], [1.259, 1.259, 1.78], [3.777, 3.777, 1.78], [3.777, 6.294, 1.78], [3.777, 1.259, 1.78], [1.259, 5.036, 2.67], [1.259, 7.553, 2.67], [1.259, 2.518, 2.67], [3.777, 5.036, 2.67], [3.777, 7.553, 2.67], [3.777, 2.518, 2.67], [2.518, 2.518, 3.561], [2.518, 5.036, 3.561], [2.518, 0.0, 3.561], [5.036, 2.518, 3.561], [5.036, 5.036, 3.561], [5.036, 0.0, 3.561], [2.511, 6.294, 4.451], [-0.001, 6.293, 4.448], [0.004, 1.259, 4.449], [0.001, 3.778, 4.449], [2.513, 3.778, 4.449], [2.515, 1.258, 4.45], [3.774, 6.289, 5.323], [3.775, 3.782, 5.323], [3.777, 1.258, 5.321], [1.259, 1.263, 5.352], [1.257, 3.77, 5.351], [1.253, 6.301, 5.354], [3.783, 2.542, 6.188], [3.773, 7.528, 6.191], [3.776, 5.036, 6.222], [1.255, 5.036, 6.235], [1.262, 2.492, 6.264], [1.266, 0.031, 6.263], [4.999, 2.512, 7.121], [2.563, 2.516, 7.118], [2.559, 0.012, 7.131], [4.999, 0.009, 7.116], [5.032, 5.043, 7.126], [2.518, 5.033, 7.122], [5.031, 3.765, 7.963], [2.534, 3.763, 7.968], [5.023, 6.315, 7.974], [2.524, 6.305, 7.971], [2.953, 1.268, 7.98], [4.615, 1.258, 7.981], [1.266, 3.739, 8.783], [1.263, 6.351, 8.796], [3.786, 3.759, 8.808], [3.777, 6.332, 8.812], [5.036, 1.198, 9.268], [2.526, 1.2, 9.266], [3.779, 1.625, 10.764], [1.262, 5.516, 10.988], [3.78, 5.54, 11.043], [1.261, 1.827, 11.081], [2.528, 3.629, 12.312], [5.022, 3.628, 12.313], [5.035, 7.42, 12.322], [2.516, 7.419, 12.323], [1.258, 5.534, 13.632], [3.775, 1.749, 13.626], [3.776, 5.535, 13.666], [1.258, 1.76, 13.675], [5.033, 3.64, 15.084], [5.035, 7.423, 15.089], [2.518, 3.64, 15.084], [2.515, 7.423, 15.089], [3.775, 1.754, 16.446], [3.775, 5.53, 16.427], [1.258, 1.753, 16.437], [1.258, 5.53, 16.434], [2.518, 7.417, 17.789], [2.515, 3.645, 17.783], [5.033, 7.418, 17.789], [5.035, 3.645, 17.783]]}, "structure_relaxed_in_r2scan": {"lattice_angstrom": [[5.035, 0.0, 0.0], [0.0, 7.553, 0.0], [1.259, -1.277, 33.801]], "species": ["Rh", "Rh", "Rh", "Rh", "Rh", "Rh", "Rh", "Rh", "Rh", "Rh", "Rh", "Rh", "O", "O", "O", "O", "O", "O", "C", "C", "C", "C", "C", "C", "C", "C", "C", "C", "C", "C", "C", "C", "C", "C", "C", "C", "C", "C", "C", "C", "C", "C", "C", "C", "C", "C", "C", "C", "C", "C", "C", "C", "C", "C", "C", "C", "C", "C", "C", "C", "C", "C", "C", "C", "C", "C", "C", "C", "C", "C", "C", "C", "C", "C", "C", "C", "C", "C", "C", "C", "C", "C", "C", "C", "C", "C", "C", "C", "C", "C", "C", "C", "C", "C", "C", "C", "C", "C", "C", "C", "C", "C", "C", "C", "C", "C", "C", "C", "C", "C", "C", "C", "C", "C", "C", "C", "C", "C", "C", "C", "C", "C", "C", "C", "C", "C", "C", "C", "C", "C", "C", "C", "C", "C", "C", "C", "C", "C", "O", "O", "O", "O", "O", "O", "Rh", "Rh", "Rh", "Rh", "Rh", "Rh", "Rh", "Rh", "Rh", "Rh", "Rh", "Rh", "Rh", "Rh", "Rh", "Rh", "Rh", "Rh", "Rh", "Rh", "Rh", "Rh", "Rh", "Rh"], "cartesian_positions_angstrom": [[5.035, 6.835, -14.617], [2.517, 3.052, -14.574], [5.035, 3.065, -14.561], [2.517, 6.826, -14.572], [1.26, 4.954, -13.261], [3.774, 4.954, -13.261], [3.772, 1.148, -13.252], [1.262, 1.148, -13.252], [5.035, 6.866, -12.017], [2.517, 3.055, -11.978], [-0.001, 3.07, -11.952], [2.517, 6.762, -11.718], [1.265, 6.245, -10.156], [3.768, 6.245, -10.155], [2.517, 3.804, -9.71], [2.516, 1.232, -9.704], [-0.001, 3.828, -9.696], [-0.002, 1.208, -9.676], [1.678, 6.296, -8.89], [3.356, 6.297, -8.889], [3.767, 1.239, -8.866], [1.265, 1.24, -8.865], [1.264, 3.791, -8.871], [3.77, 3.793, -8.871], [1.298, 7.544, -8.015], [1.259, 2.518, -8.022], [1.297, 5.044, -8.02], [3.74, 7.544, -8.013], [3.777, 2.518, -8.024], [3.738, 5.046, -8.019], [0.001, 7.523, -7.156], [-0.0, 5.057, -7.163], [-0.0, 2.524, -7.128], [2.519, 2.518, -7.118], [2.518, 0.026, -7.084], [2.517, 5.008, -7.087], [5.035, 6.287, -6.249], [0.002, 1.253, -6.251], [0.001, 3.787, -6.242], [2.52, 6.293, -6.218], [2.518, 1.267, -6.216], [2.518, 3.769, -6.216], [3.782, 1.261, -5.344], [1.256, 6.295, -5.344], [3.781, 6.296, -5.341], [1.254, 1.259, -5.342], [3.779, 3.773, -5.339], [1.257, 3.774, -5.339], [1.257, 7.552, -4.451], [3.783, 2.515, -4.45], [3.779, 0.002, -4.451], [1.252, 2.515, -4.45], [3.78, 5.035, -4.452], [1.256, 5.037, -4.452], [2.518, 0.0, -3.561], [2.518, 2.518, -3.561], [2.518, 5.036, -3.561], [0.0, 0.0, -3.561], [0.0, 2.518, -3.561], [0.0, 5.036, -3.561], [2.518, 1.259, -2.67], [2.518, 3.777, -2.67], [2.518, 6.294, -2.67], [0.0, 1.259, -2.67], [0.0, 3.777, -2.67], [5.036, 6.294, -2.67], [3.777, 6.294, -1.78], [3.777, 1.259, -1.78], [3.777, 3.777, -1.78], [1.259, 6.294, -1.78], [1.259, 1.259, -1.78], [1.259, 3.777, -1.78], [3.777, 7.553, -0.89], [3.777, 2.518, -0.89], [3.777, 5.036, -0.89], [1.259, 7.553, -0.89], [1.259, 2.518, -0.89], [1.259, 5.036, -0.89], [0.0, 5.036, 0.0], [0.0, 0.0, 0.0], [0.0, 2.518, 0.0], [2.518, 5.036, 0.0], [2.518, 0.0, 0.0], [2.518, 2.518, 0.0], [0.0, 6.294, 0.89], [0.0, 1.259, 0.89], [0.0, 3.777, 0.89], [2.518, 6.294, 0.89], [2.518, 1.259, 0.89], [2.518, 3.777, 0.89], [1.259, 3.777, 1.78], [1.259, 6.294, 1.78], [1.259, 1.259, 1.78], [3.777, 3.777, 1.78], [3.777, 6.294, 1.78], [3.777, 1.259, 1.78], [1.259, 5.036, 2.67], [1.259, 7.553, 2.67], [1.259, 2.518, 2.67], [3.777, 5.036, 2.67], [3.777, 7.553, 2.67], [3.777, 2.518, 2.67], [2.518, 2.518, 3.561], [2.518, 5.036, 3.561], [2.518, 0.0, 3.561], [5.036, 2.518, 3.561], [5.036, 5.036, 3.561], [5.036, 0.0, 3.561], [2.515, 6.292, 4.45], [0.003, 6.292, 4.45], [0.004, 1.259, 4.452], [0.004, 3.779, 4.451], [2.515, 3.779, 4.451], [2.517, 1.258, 4.452], [3.777, 6.289, 5.324], [3.777, 3.783, 5.326], [3.778, 1.257, 5.33], [1.261, 1.257, 5.356], [1.26, 3.769, 5.357], [1.259, 6.303, 5.355], [3.778, 2.544, 6.196], [3.777, 7.525, 6.198], [3.778, 5.036, 6.226], [1.259, 5.037, 6.238], [1.259, 2.489, 6.269], [1.26, 0.026, 6.27], [4.998, 2.513, 7.128], [2.557, 2.511, 7.126], [2.556, 0.008, 7.13], [4.999, 0.009, 7.129], [5.035, 5.037, 7.132], [2.52, 5.034, 7.13], [5.028, 3.762, 7.979], [2.524, 3.759, 7.978], [5.028, 6.31, 7.981], [2.524, 6.307, 7.979], [2.938, 1.26, 7.998], [4.617, 1.261, 7.998], [1.258, 3.725, 8.79], [1.259, 6.346, 8.805], [3.776, 3.754, 8.816], [3.775, 6.317, 8.82], [5.028, 1.211, 9.264], [2.525, 1.21, 9.264], [3.776, 1.711, 10.831], [1.258, 5.569, 11.061], [3.776, 5.555, 11.087], [1.258, 1.812, 11.128], [2.521, 3.648, 12.363], [5.031, 3.648, 12.363], [5.034, 7.453, 12.371], [2.519, 7.453, 12.371], [1.258, 5.565, 13.672], [3.776, 1.772, 13.68], [3.776, 5.552, 13.685], [1.258, 1.781, 13.727], [5.035, 3.666, 15.113], [5.034, 7.444, 15.122], [2.517, 3.666, 15.113], [2.518, 7.444, 15.122], [3.776, 1.777, 16.459], [3.776, 5.553, 16.452], [1.258, 1.778, 16.469], [1.258, 5.554, 16.442], [2.517, 7.443, 17.798], [2.518, 3.666, 17.789], [5.035, 7.443, 17.798], [5.034, 3.666, 17.789]]}}, {"contact_face": "(311)", "contact_strains_percent": [-1.1, -6.3], "area_angstrom2": 44.4, "formula": "C140O14Rh44", "electron_barrier_eV": 1.43, "hole_barrier_eV": 3.87, "interface_energy_J_per_m2": 1.04, "k_mesh": [6, 4, 1], "largest_force_eV_per_angstrom": 0.283, "relaxation_settled": true, "thickest_mixed_layer_angstrom": 0.0, "contact_atoms": 44, "contact_atoms_over_3.6_angstrom_from_the_semiconductors": 40, "structure_from_the_learned_potential": {"lattice_angstrom": [[2.518, 5.035, 0.0], [-7.553, 2.518, 0.0], [0.765, -1.814, 34.878]], "species": ["Rh", "Rh", "Rh", "Rh", "Rh", "Rh", "Rh", "Rh", "Rh", "Rh", "Rh", "Rh", "O", "O", "O", "O", "O", "O", "O", "C", "C", "C", "C", "C", "C", "C", "C", "C", "C", "C", "C", "C", "C", "C", "C", "C", "C", "C", "C", "C", "C", "C", "C", "C", "C", "C", "C", "C", "C", "C", "C", "C", "C", "C", "C", "C", "C", "C", "C", "C", "C", "C", "C", "C", "C", "C", "C", "C", "C", "C", "C", "C", "C", "C", "C", "C", "C", "C", "C", "C", "C", "C", "C", "C", "C", "C", "C", "C", "C", "C", "C", "C", "C", "C", "C", "C", "C", "C", "C", "C", "C", "C", "C", "C", "C", "C", "C", "C", "C", "C", "C", "C", "C", "C", "C", "C", "C", "C", "C", "C", "C", "C", "C", "C", "C", "C", "C", "C", "C", "C", "C", "C", "C", "C", "C", "C", "C", "C", "C", "C", "C", "C", "C", "C", "C", "C", "C", "C", "C", "C", "C", "C", "C", "C", "C", "C", "C", "C", "C", "O", "O", "O", "O", "O", "O", "O", "Rh", "Rh", "Rh", "Rh", "Rh", "Rh", "Rh", "Rh", "Rh", "Rh", "Rh", "Rh", "Rh", "Rh", "Rh", "Rh", "Rh", "Rh", "Rh", "Rh", "Rh", "Rh", "Rh", "Rh", "Rh", "Rh", "Rh", "Rh", "Rh", "Rh", "Rh", "Rh"], "cartesian_positions_angstrom": [[-1.42, 6.288, -14.32], [-1.423, 1.88, -14.316], [1.09, 2.511, -14.316], [-3.941, 5.659, -14.318], [-3.213, 3.454, -13.165], [-5.728, 2.822, -13.159], [-0.696, 4.077, -13.164], [1.826, 4.7, -13.156], [-2.51, 1.246, -12.047], [0.01, 1.866, -12.034], [-2.511, 5.654, -12.034], [-5.025, 5.006, -12.025], [-2.516, 1.255, -9.695], [0.008, 1.264, -9.694], [-2.514, 3.796, -9.678], [-5.032, 6.302, -9.693], [0.008, 3.779, -9.678], [-2.517, 6.298, -9.688], [-5.029, 3.776, -9.696], [-1.249, 1.261, -8.873], [-6.272, 3.776, -8.871], [1.253, 3.778, -8.861], [-1.267, 6.294, -8.868], [-1.257, 3.776, -8.862], [-3.796, 6.293, -8.867], [-3.766, 3.777, -8.862], [-1.253, 2.519, -8.007], [1.255, 5.038, -8.005], [-1.259, 5.031, -8.006], [-6.295, 2.518, -8.011], [-3.776, 2.518, -8.009], [-6.294, 5.034, -8.007], [-3.771, 5.038, -8.0], [-2.514, 2.516, -7.115], [0.004, 2.514, -7.11], [-0.004, 5.037, -7.112], [-5.035, 2.519, -7.118], [2.516, 5.034, -7.118], [-2.513, 5.038, -7.109], [-5.036, 5.034, -7.115], [-2.516, 3.777, -6.226], [0.001, 3.777, -6.225], [-2.514, 1.259, -6.224], [-5.038, 6.292, -6.227], [0.0, 1.255, -6.229], [-5.035, 3.776, -6.226], [-2.516, 6.298, -6.226], [-1.254, 1.26, -5.334], [-6.295, 3.776, -5.337], [1.261, 3.775, -5.337], [-1.259, 3.779, -5.339], [-3.778, 6.295, -5.339], [-3.775, 1.262, -5.337], [-3.775, 3.774, -5.337], [1.259, 5.034, -4.446], [-1.257, 5.038, -4.447], [-6.296, 2.518, -4.446], [-1.261, 2.523, -4.45], [1.259, 2.515, -4.447], [-3.776, 5.034, -4.448], [-3.775, 2.518, -4.443], [0.0, 0.0, -3.561], [0.0, 2.518, -3.561], [-5.036, 2.518, -3.561], [-5.036, 5.036, -3.561], [0.0, 5.036, -3.561], [-2.518, 2.518, -3.561], [-2.518, 5.036, -3.561], [0.0, 1.259, -2.67], [0.0, 3.777, -2.67], [-5.036, 3.777, -2.67], [-5.036, 6.294, -2.67], [-2.518, 1.259, -2.67], [-2.518, 3.777, -2.67], [-2.518, 6.294, -2.67], [-3.777, 6.294, -1.78], [-6.294, 3.777, -1.78], [-3.777, 1.259, -1.78], [-3.777, 3.777, -1.78], [1.259, 3.777, -1.78], [-1.259, 1.259, -1.78], [-1.259, 3.777, -1.78], [-6.294, 2.518, -0.89], [1.259, 2.518, -0.89], [-3.777, 2.518, -0.89], [-3.777, 5.036, -0.89], [1.259, 5.036, -0.89], [-1.259, 2.518, -0.89], [-1.259, 5.036, -0.89], [-2.518, 5.036, 0.0], [-5.036, 2.518, 0.0], [0.0, 5.036, 0.0], [-2.518, 2.518, 0.0], [-5.036, 5.036, 0.0], [0.0, 0.0, 0.0], [0.0, 2.518, 0.0], [-2.518, 6.294, 0.89], [-5.036, 3.777, 0.89], [-2.518, 1.259, 0.89], [-2.518, 3.777, 0.89], [-5.036, 6.294, 0.89], [0.0, 1.259, 0.89], [0.0, 3.777, 0.89], [-1.259, 3.777, 1.78], [-3.777, 1.259, 1.78], [1.259, 3.777, 1.78], [-1.259, 1.259, 1.78], [-3.777, 3.777, 1.78], [-3.777, 6.294, 1.78], [-6.294, 3.777, 1.78], [-1.259, 5.036, 2.67], [-3.777, 2.518, 2.67], [1.259, 5.036, 2.67], [-1.259, 2.518, 2.67], [-3.777, 5.036, 2.67], [-6.294, 2.518, 2.67], [1.259, 2.518, 2.67], [0.0, 2.518, 3.561], [0.0, 5.036, 3.561], [-5.036, 5.036, 3.561], [0.0, 0.0, 3.561], [-2.518, 2.518, 3.561], [-2.518, 5.036, 3.561], [-5.036, 2.518, 3.561], [-2.516, 3.775, 4.449], [-2.52, 6.295, 4.447], [-2.521, 1.258, 4.448], [-5.036, 6.295, 4.448], [0.004, 1.26, 4.451], [-0.002, 3.777, 4.448], [-5.033, 3.777, 4.448], [-1.259, 1.255, 5.337], [-3.778, 6.296, 5.337], [-1.261, 6.294, 5.333], [-3.774, 3.778, 5.336], [-1.261, 3.774, 5.341], [1.26, 3.778, 5.34], [-6.293, 3.778, 5.34], [-6.297, 2.517, 6.23], [-3.78, 5.042, 6.227], [-1.261, 2.511, 6.23], [1.256, 5.036, 6.23], [-1.263, 5.037, 6.226], [-3.778, 2.517, 6.225], [-6.296, 5.036, 6.229], [-2.521, 2.516, 7.124], [-0.001, 2.518, 7.122], [0.0, -0.001, 7.122], [-2.521, 5.036, 7.12], [-5.036, 5.034, 7.118], [-0.005, 5.04, 7.124], [-5.038, 2.514, 7.123], [-0.004, 3.777, 7.978], [0.011, 1.261, 7.984], [-5.059, 6.289, 7.978], [-5.018, 3.778, 7.98], [-2.509, 3.777, 7.979], [-2.522, 1.258, 7.988], [-2.536, 6.29, 7.983], [-1.258, 3.781, 8.801], [-6.286, 3.776, 8.806], [-3.775, 3.771, 8.808], [-3.777, 6.309, 8.802], [-1.249, 1.267, 8.814], [1.256, 3.782, 8.809], [-3.77, 1.271, 8.812], [-3.784, 5.158, 11.119], [-6.298, 4.508, 11.132], [-1.265, 5.777, 11.137], [-1.264, 1.362, 11.148], [-3.083, 2.948, 12.258], [-5.601, 2.308, 12.262], [-0.56, 3.569, 12.265], [1.955, 4.192, 12.266], [-2.347, 5.136, 13.417], [-4.868, 4.506, 13.417], [0.165, 5.768, 13.417], [0.163, 1.359, 13.422], [-4.165, 6.705, 14.653], [0.87, 3.558, 14.653], [-4.165, 2.3, 14.65], [-1.648, 2.928, 14.652], [-0.945, 0.723, 15.793], [-0.947, 5.129, 15.794], [-5.979, 3.87, 15.792], [-3.464, 4.499, 15.795], [-2.764, 2.287, 16.989], [-2.765, 6.694, 16.99], [-0.248, 2.917, 16.99], [-5.284, 6.065, 16.991], [-4.584, 3.854, 18.183], [-7.1, 3.224, 18.184], [-2.068, 4.482, 18.186], [0.451, 5.112, 18.184], [1.156, 2.906, 19.328], [-1.362, 2.276, 19.328], [-3.881, 6.052, 19.329], [-3.882, 1.647, 19.327]]}, "structure_relaxed_in_r2scan": {"lattice_angstrom": [[2.518, 5.035, 0.0], [-7.553, 2.518, 0.0], [0.798, -1.778, 35.222]], "species": ["Rh", "Rh", "Rh", "Rh", "Rh", "Rh", "Rh", "Rh", "Rh", "Rh", "Rh", "Rh", "O", "O", "O", "O", "O", "O", "O", "C", "C", "C", "C", "C", "C", "C", "C", "C", "C", "C", "C", "C", "C", "C", "C", "C", "C", "C", "C", "C", "C", "C", "C", "C", "C", "C", "C", "C", "C", "C", "C", "C", "C", "C", "C", "C", "C", "C", "C", "C", "C", "C", "C", "C", "C", "C", "C", "C", "C", "C", "C", "C", "C", "C", "C", "C", "C", "C", "C", "C", "C", "C", "C", "C", "C", "C", "C", "C", "C", "C", "C", "C", "C", "C", "C", "C", "C", "C", "C", "C", "C", "C", "C", "C", "C", "C", "C", "C", "C", "C", "C", "C", "C", "C", "C", "C", "C", "C", "C", "C", "C", "C", "C", "C", "C", "C", "C", "C", "C", "C", "C", "C", "C", "C", "C", "C", "C", "C", "C", "C", "C", "C", "C", "C", "C", "C", "C", "C", "C", "C", "C", "C", "C", "C", "C", "C", "C", "C", "C", "O", "O", "O", "O", "O", "O", "O", "Rh", "Rh", "Rh", "Rh", "Rh", "Rh", "Rh", "Rh", "Rh", "Rh", "Rh", "Rh", "Rh", "Rh", "Rh", "Rh", "Rh", "Rh", "Rh", "Rh", "Rh", "Rh", "Rh", "Rh", "Rh", "Rh", "Rh", "Rh", "Rh", "Rh", "Rh", "Rh"], "cartesian_positions_angstrom": [[-1.428, 6.269, -14.542], [-1.433, 1.86, -14.538], [1.083, 2.493, -14.541], [-3.947, 5.641, -14.542], [-3.27, 3.438, -13.335], [-5.787, 2.807, -13.336], [-0.755, 4.065, -13.332], [1.763, 4.692, -13.332], [-2.541, 1.251, -12.24], [-0.018, 1.87, -12.241], [-2.544, 5.658, -12.24], [-5.056, 5.015, -12.243], [-2.515, 1.258, -9.708], [0.001, 1.262, -9.701], [-2.511, 3.782, -9.691], [-5.037, 6.299, -9.7], [0.004, 3.777, -9.692], [-2.518, 6.291, -9.698], [-5.029, 3.781, -9.689], [-1.252, 1.26, -8.885], [-6.277, 3.779, -8.884], [1.247, 3.778, -8.88], [-1.267, 6.293, -8.885], [-1.255, 3.776, -8.882], [-3.802, 6.295, -8.882], [-3.757, 3.777, -8.878], [-1.256, 2.519, -8.014], [1.258, 5.038, -8.015], [-1.26, 5.035, -8.015], [-6.293, 2.519, -8.018], [-3.776, 2.515, -8.015], [-6.294, 5.035, -8.014], [-3.775, 5.039, -8.013], [-2.516, 2.514, -7.121], [0.001, 2.514, -7.12], [-0.001, 5.039, -7.122], [-5.035, 2.517, -7.122], [2.519, 5.037, -7.122], [-2.517, 5.036, -7.12], [-5.036, 5.039, -7.121], [-2.516, 3.776, -6.232], [0.001, 3.778, -6.233], [-2.519, 1.258, -6.23], [-5.035, 6.297, -6.231], [0.001, 1.259, -6.23], [-5.034, 3.778, -6.234], [-2.517, 6.294, -6.232], [-1.259, 1.258, -5.34], [-6.292, 3.776, -5.342], [1.259, 3.776, -5.34], [-1.258, 3.777, -5.341], [-3.776, 6.295, -5.341], [-3.778, 1.26, -5.339], [-3.776, 3.776, -5.341], [1.259, 5.035, -4.451], [-1.258, 5.035, -4.451], [-6.295, 2.518, -4.45], [-1.26, 2.518, -4.451], [1.259, 2.517, -4.451], [-3.776, 5.035, -4.451], [-3.775, 2.519, -4.45], [0.0, 0.0, -3.561], [0.0, 2.518, -3.561], [-5.036, 2.518, -3.561], [-5.036, 5.036, -3.561], [0.0, 5.036, -3.561], [-2.518, 2.518, -3.561], [-2.518, 5.036, -3.561], [0.0, 1.259, -2.67], [0.0, 3.777, -2.67], [-5.036, 3.777, -2.67], [-5.036, 6.294, -2.67], [-2.518, 1.259, -2.67], [-2.518, 3.777, -2.67], [-2.518, 6.294, -2.67], [-3.777, 6.294, -1.78], [-6.294, 3.777, -1.78], [-3.777, 1.259, -1.78], [-3.777, 3.777, -1.78], [1.259, 3.777, -1.78], [-1.259, 1.259, -1.78], [-1.259, 3.777, -1.78], [-6.294, 2.518, -0.89], [1.259, 2.518, -0.89], [-3.777, 2.518, -0.89], [-3.777, 5.036, -0.89], [1.259, 5.036, -0.89], [-1.259, 2.518, -0.89], [-1.259, 5.036, -0.89], [-2.518, 5.036, 0.0], [-5.036, 2.518, 0.0], [0.0, 5.036, 0.0], [-2.518, 2.518, 0.0], [-5.036, 5.036, 0.0], [0.0, 0.0, 0.0], [0.0, 2.518, 0.0], [-2.518, 6.294, 0.89], [-5.036, 3.777, 0.89], [-2.518, 1.259, 0.89], [-2.518, 3.777, 0.89], [-5.036, 6.294, 0.89], [0.0, 1.259, 0.89], [0.0, 3.777, 0.89], [-1.259, 3.777, 1.78], [-3.777, 1.259, 1.78], [1.259, 3.777, 1.78], [-1.259, 1.259, 1.78], [-3.777, 3.777, 1.78], [-3.777, 6.294, 1.78], [-6.294, 3.777, 1.78], [-1.259, 5.036, 2.67], [-3.777, 2.518, 2.67], [1.259, 5.036, 2.67], [-1.259, 2.518, 2.67], [-3.777, 5.036, 2.67], [-6.294, 2.518, 2.67], [1.259, 2.518, 2.67], [0.0, 2.518, 3.561], [0.0, 5.036, 3.561], [-5.036, 5.036, 3.561], [0.0, 0.0, 3.561], [-2.518, 2.518, 3.561], [-2.518, 5.036, 3.561], [-5.036, 2.518, 3.561], [-2.516, 3.776, 4.452], [-2.519, 6.296, 4.45], [-2.517, 1.26, 4.448], [-5.036, 6.295, 4.45], [-0.001, 1.258, 4.45], [-0.001, 3.776, 4.452], [-5.035, 3.776, 4.451], [-1.26, 1.254, 5.343], [-3.776, 6.294, 5.342], [-1.259, 6.295, 5.34], [-3.776, 3.776, 5.341], [-1.259, 3.774, 5.343], [1.258, 3.776, 5.342], [-6.295, 3.777, 5.341], [-6.293, 2.519, 6.23], [-3.777, 5.035, 6.23], [-1.26, 2.512, 6.231], [1.26, 5.034, 6.235], [-1.261, 5.038, 6.228], [-3.778, 2.516, 6.231], [-6.295, 5.033, 6.232], [-2.52, 2.513, 7.128], [-0.002, 2.516, 7.125], [0.003, 0.002, 7.128], [-2.519, 5.037, 7.125], [-5.035, 5.032, 7.123], [-0.002, 5.039, 7.124], [-5.037, 2.515, 7.13], [0.004, 3.777, 7.987], [0.012, 1.26, 7.996], [-5.052, 6.292, 7.989], [-5.014, 3.776, 7.991], [-2.511, 3.776, 7.986], [-2.525, 1.257, 8.0], [-2.539, 6.292, 7.996], [-1.26, 3.775, 8.788], [-6.297, 3.772, 8.817], [-3.78, 3.766, 8.808], [-3.777, 6.307, 8.811], [-1.259, 1.263, 8.82], [1.261, 3.779, 8.805], [-3.775, 1.264, 8.818], [-3.752, 5.141, 11.284], [-6.262, 4.496, 11.284], [-1.234, 5.765, 11.283], [-1.228, 1.347, 11.284], [-3.018, 2.945, 12.376], [-5.538, 2.311, 12.38], [-0.499, 3.571, 12.377], [2.015, 4.197, 12.38], [-2.338, 5.144, 13.579], [-4.862, 4.513, 13.581], [0.176, 5.776, 13.578], [0.172, 1.367, 13.582], [-4.148, 6.711, 14.78], [0.886, 3.565, 14.778], [-4.148, 2.306, 14.779], [-1.631, 2.936, 14.778], [-0.947, 0.732, 15.926], [-0.946, 5.138, 15.925], [-5.982, 3.878, 15.925], [-3.464, 4.507, 15.926], [-2.748, 2.3, 17.13], [-2.748, 6.706, 17.13], [-0.23, 2.929, 17.13], [-5.265, 6.076, 17.13], [-4.549, 3.868, 18.336], [-7.066, 3.238, 18.336], [-2.03, 4.497, 18.336], [0.488, 5.126, 18.335], [1.172, 2.922, 19.483], [-1.345, 2.293, 19.484], [-3.864, 6.069, 19.483], [-3.863, 1.664, 19.482]]}}], "run_times": ["structure search with the learned potential PET-MAD, 5 runs (122 to 198 atoms): 884 to 1,638 s each on 16 vCPUs (AMD EPYC, Intel Xeon).", "r²SCAN relaxation in our DFT code, 3 runs (132 to 198 atoms): 205 to 497 s each on 16 vCPUs (AMD EPYC).", "r²SCAN single point in our DFT code, 3 runs (132 to 198 atoms): 562 to 1,013 s each on 16 vCPUs (AMD EPYC, Intel Xeon)."]}